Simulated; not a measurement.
{"formula": "Ba2ScNbO6", "space_group": "Fm-3m", "property": "infrared spectrum", "method": {"name": "r²SCAN, from the harmonic vibrations at Γ and the Born charges", "program": "dft", "known_error": "In our tests of r²SCAN on 200 measured infrared and Raman lines of 41 crystals, half of the frequencies were within 1.6% and nine in ten within 7%, soft ones worst, but no intensity was compared with a measurement."}, "notes": ["By symmetry, the optical modes are A1g + Eg + 2T2g, seen in Raman spectra alone; 4T1u, seen in infrared spectra alone; and T1g + T2u, seen in neither.", "Only a few kinds of bond are examined in naming a mode's motion, so it may also stretch others.", "The lines are at their harmonic, transverse frequencies. Stability away from Γ wasn't calculated. Intensities are areas, averaged over directions and for a mole of the formula as it's written. A relative one has the largest as 100, and is null where symmetry forbids the line. Only the main shares of the kinetic energy are given.", "The remaining notes are on the crystal's structure and ground state.", "In a wide-gap oxide of Ti, V, Nb, Ta, Mo or W, the gap in r²SCAN is typically 0 to 15% below the measured edge of absorption, by our tests."], "values": {"infrared_active_lines": 4, "strongest_line_cm-1": 212, "its_intensity_km_per_mol": 8914, "total_intensity_km_per_mol": 14738, "highest_polar_longitudinal_frequency_cm-1": 698, "lines": [{"frequency_cm-1": 109, "symmetry": "T1g", "relative_intensity": null, "raman_active": false, "kinetic_energy": "O 100%"}, {"frequency_cm-1": 115, "symmetry": "T2g", "relative_intensity": null, "raman_active": true, "kinetic_energy": "Ba 100%"}, {"frequency_cm-1": 132, "symmetry": "T1u", "relative_intensity": 29, "raman_active": false, "kinetic_energy": "Ba 43%, O 42%"}, {"frequency_cm-1": 212, "symmetry": "T1u", "relative_intensity": 100, "raman_active": false, "kinetic_energy": "Sc 37%, O 36%, Nb 24%"}, {"frequency_cm-1": 238, "symmetry": "T2u", "relative_intensity": null, "raman_active": false, "kinetic_energy": "O 100%"}, {"frequency_cm-1": 349, "symmetry": "T1u", "relative_intensity": 0, "raman_active": false, "kinetic_energy": "Sc 51%, Nb 44%"}, {"frequency_cm-1": 400, "symmetry": "T2g", "relative_intensity": null, "raman_active": true, "kinetic_energy": "O 100%"}, {"frequency_cm-1": 502, "symmetry": "Eg", "relative_intensity": null, "raman_active": true, "kinetic_energy": "O 100%", "motion": "stretches Nb–O and Sc–O"}, {"frequency_cm-1": 504, "symmetry": "T1u", "relative_intensity": 36, "raman_active": false, "kinetic_energy": "O 97%", "motion": "stretches Nb–O and Sc–O"}, {"frequency_cm-1": 794, "symmetry": "A1g", "relative_intensity": null, "raman_active": true, "kinetic_energy": "O 100%", "motion": "stretches Nb–O and Sc–O"}]}, "structure": {"cell": {"a": 8.238}, "sites": [["Ba", "8c", 0.25, 0.25, 0.25], ["Sc", "4a", 0, 0, 0], ["Nb", "4b", 0.5, 0.5, 0.5], ["O", "24e", 0.2571, 0, 0]], "relaxed_in": "r²SCAN", "starting_structure": "a calculated one from the Materials Project"}, "ground_state": {"method": "r²SCAN", "program": "dft", "energy_above_hull_meV_per_atom": 0, "magnetic_order": "none"}, "notes_on_the_results": {"notes": ["The Born charges, as means over directions and each element's atoms, are 2.74 for Ba, 5.05 for Sc, 7.00 for Nb and −2.92 for O. A line's dipole needn't follow from the mean Born charges, since their principal values run from −4.77 to −2.00 for O. A flat surface's strongest phonon polariton, at which the permittivity is −1, lies at 656 cm⁻¹, and most of its motion is that of lines of higher frequency than the one at 212 cm⁻¹."]}, "run_times": {"this_property": ["r²SCAN DFPT Γ-point phonons, permittivity and Born charges with their ground state (10 atoms, 4×4×4 k-mesh, further k-points of its own for the field's response): 32 s on 4 vCPUs (Intel Xeon 6975P-C)."]}}